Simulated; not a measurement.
{"formula": "La2Ni2GeSi", "space_group": "P4mm", "property": "relaxed structure and formation energy", "method": {"name": "r²SCAN", "program": "dft", "known_error": "On alloys and other crystals with few anions or none in our tests, it missed measured formation enthalpies by 0.05 eV per atom and volumes by 1.5% on average. Its competing phases and elements may have used any of our builds. Put on one zero, their energies agreed within 0.13 meV per atom in nine of ten, but about one magnetic run in fifty ended in another state."}, "notes": ["A learned potential took the relaxation's first steps, and DFT finished it. No distortion of lower symmetry was looked for, except any that an order of spins or orbitals brings, so the crystal may be unstable against one.", "The hull is built from a list of measured and predicted phases of these elements, in the same method. Most of those were relaxed by a learned potential and then loosely by DFT, which in a few left the potential's cell as it was.", "In our tests the cohesive energies of 22 transition metals missed by 0.4 eV per atom on average, and a compound carries its elements' errors in proportion.", "The states at the Fermi level are averaged over about 0.1 eV.", "A label such as La1 counts that element's sites, in the structure's order.", "Our list of phases has no other structure of this formula, so none was compared."], "values": {"formation_energy_eV_per_atom": -0.718, "energy_above_hull_meV_per_atom": 63, "cohesive_energy_eV_per_atom": 5.0, "band_gap_eV": 0.0, "states_at_fermi_level_per_eV_per_atom": 0.71, "unenhanced_sommerfeld_coefficient_mJ_per_K2_per_mol_of_atoms": 1.68, "density_g_per_cm3": 6.67, "volume_Å3_per_atom": 20.58, "magnetic_order": "none", "dimensions_of_bonding": 3, "is_polar": true, "nearest_neighbours_Å": {"Ni–Si": 2.38, "Ni–Ge": 2.46, "La–Ni": 2.96}, "neighbours": {"La1": "4 Ni at 2.96 Å, 4 Si at 3.13 Å, 2 Ge at 3.36 and 3.60 Å and 4 La at 4.02 Å", "La2": "4 Ni at 3.03 Å, 4 Ge at 3.11 Å, 2 Si at 3.28 and 3.67 Å and 4 La at 4.02 Å", "Ni": "2 Si at 2.38 Å, 2 Ge at 2.46 Å, 4 La (2 at 2.96 and 2 at 3.03 Å) and 4 Ni at 2.98 Å", "Ge": "4 Ni at 2.46 Å and 6 La (4 at 3.11, 1 at 3.36 and 1 at 3.60 Å)", "Si": "4 Ni at 2.38 Å and 6 La (4 at 3.13, 1 at 3.28 and 1 at 3.67 Å)"}, "shortest_distances_of_other_pairs_Å": {"Ge–Si": 3.82}, "lowest_mixture_of_other_formulas": [{"formula": "LaNi2Si", "space_group": "R-3m", "share_of_atoms": 0.381, "formation_energy_eV_per_atom": -0.661}, {"formula": "La4Ge3", "space_group": "I-43d", "share_of_atoms": 0.333, "formation_energy_eV_per_atom": -0.974, "structure_is_by_analogy": true}, {"formula": "LaNi5Si3", "space_group": "Cmcm", "share_of_atoms": 0.214, "formation_energy_eV_per_atom": -0.698, "structure_is_from": "Alexandria"}, {"formula": "LaNiGe", "space_group": "I4_1md", "share_of_atoms": 0.071, "formation_energy_eV_per_atom": -0.765, "structure_is_by_analogy": true}], "energy_above_that_mixture_meV_per_atom": 63}, "structure": {"cell": {"a": 4.212, "c": 6.96}, "sites": [["La", "1a", 0, 0, 0], ["La", "1b", 0.5, 0.5, 0.3879], ["Ni", "2c", 0.5, 0, 0.7004], ["Ge", "1a", 0, 0, 0.5172], ["Si", "1b", 0.5, 0.5, 0.8599]], "relaxed_in": "r²SCAN", "before_relaxation": {"source": "a calculated one from the Open Quantum Materials Database", "space_group": "P4mm", "cell": {"a": 4.226, "c": 6.952}, "sites": [["La", "1a", 0, 0, 0], ["La", "1b", 0.5, 0.5, 0.3813], ["Ni", "2c", 0.5, 0, 0.6976], ["Ge", "1a", 0, 0, 0.5121], ["Si", "1b", 0.5, 0.5, 0.8584]]}}, "notes_on_the_results": {"notes": ["The formation energy is relative to double hcp La, ferromagnetic fcc Ni, diamond Ge and diamond Si.", "No lower state came from starting with parallel or opposed spins."]}, "run_times": {"relaxation_and_ground_state": ["The learned potential PET-OMat, first guess at the structure, which DFT may not use (6 atoms): 9 s on 4 vCPUs (AMD EPYC).", "r²SCAN single point, 16 runs: from 11 s (6 atoms, 294 k-points, light settings) to 38 s (12 atoms, 144 k-points, spin-polarised, light settings) on 4 vCPUs (Intel Xeon), summing to 6.5 min.", "r²SCAN single point (12 atoms, 144 k-points, spin-polarised, light settings): 15 s on 16 vCPUs (Intel Xeon).", "r²SCAN relaxation (6 atoms, 300 k-points, 6 steps): 40 s on 4 vCPUs (Intel Xeon).", "r²SCAN single point with band energies (6 atoms, 384 k-points, bands at 186 k-points): 36 s on 4 vCPUs (Intel Xeon).", "Together these used 36 vCPU-minutes."]}}